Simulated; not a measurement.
{"formula": "BaSr2Zn", "space_group": "P4mm", "property": "orbital make-up of the electronic states", "method": {"name": "r²SCAN, with Löwdin's projections of the states", "program": "our DFT code", "known_error": "In our tests on 61 crystals, our DFT code and VASP agreed within 0.05 eV on a centre and 1 point on a share nine times in ten, but another choice of orbitals often changes a share by 10 to 60% of itself, and typically moves a centre by 0.1 eV, or by 0.3 for an early metal's d and 0.7 for a metal's p."}, "notes": ["Our DFT code projects the states on free atoms' orbitals, made orthogonal by Löwdin's method, and our own script averages over energy, so counts and shares are approximate.", "A shell's centre is the mean energy of the middle 80% of its filled states, over all its element's atoms, and its marks are the means around their 10% and 90% points. Its count includes its share of the bonds, so a formally empty shell has one too.", "In our tests against measurement (in arXiv:1505.05245 and arXiv:2007.11150), r²SCAN put the d states of Zn and Cd 1.6 to 3.2 eV too high.", "Energies are from the Fermi level, and states are counted down to −17 eV. A shell may have gaps between its marks, so its centre is a mean and needn't be a level. Weight in a distant band can pull a mark far out, and the centre too.", "Densities of states are of both spins, and are converged to about 5%, except beside narrow peaks and in dips. Those at the Fermi level are averaged over about 0.1 eV, so beside a steep edge they take in its tail.", "The rest of the states lies in shells that aren't named, such as most elements' outer s, or in no orbital, as between the atoms. Most metals' empty p shells aren't projected on, so their neighbours' counts and shares take in part of that weight.", "The empty d shells of Ba and Sr are projected on for the shares, and not for the counts.", "The d shells of Ba and Sr are wide enough to take in part of the neighbours' states, so their weight at the Fermi level can be too high.", "These states are calculated without spin–orbit coupling, which would split Ba 5p."], "structure": {"cell": {"a": 4.089, "c": 10.634}, "sites": [["Ba", "1a", 0, 0, 0], ["Sr", "1a", 0, 0, 0.354], ["Sr", "1b", 0.5, 0.5, 0.6651], ["Zn", "1b", 0.5, 0.5, 0.1895]], "relaxed_in": "r²SCAN", "starting_structure": "a calculated one from the Alexandria database"}, "values": {"filled_shells": {"Ba 5p": {"electrons_per_atom": 6.0, "centre_eV": -14.38, "lower_mark_eV": -14.6, "upper_mark_eV": -14.2}, "Zn 3d": {"electrons_per_atom": 10.0, "centre_eV": -7.14, "lower_mark_eV": -7.2, "upper_mark_eV": -7.1}}, "states_at_the_fermi_level_per_eV_per_atom": 0.7, "mean_states_per_eV_per_atom_in_ranges_from_the_fermi_level": {"−1.5 to 0 eV": 0.78, "−0.3 to 0 eV": 0.93, "0 to 0.3 eV": 0.69, "0 to 1.5 eV": 1.13}, "shares_at_the_fermi_level_percent": {"Sr 4d": 39, "Ba 5d": 31, "the rest": 29}, "states_at_the_fermi_level_per_eV_per_atom_of_its_element": {"Ba 5d": 0.88, "Sr 4d": 0.56, "Zn 3d": 0.006}}, "ground_state": {"method": "r²SCAN", "program": "our DFT code", "energy_above_hull_meV_per_atom": null, "magnetic_order": "ferrimagnetic", "kind_of_order_is_decided_in_this_method": false}, "notes_on_the_results": {"notes": ["Within 1.5 eV of the Fermi level the density of states, per eV and atom and averaged over about 0.1 eV, is highest (1.80) at +0.70 eV. It stays above half of that from +0.48 to +1.38 eV. Within 1.5 eV of the Fermi level it is lowest (0.40) at −1.35 eV.", "The remaining notes are on the crystal's structure and ground state.", "The magnetic order is undecided, since the lowest states are too close to rank with confidence. The spin density's absolute value adds up to 1.19 μB per formula unit, and the moments within atomic spheres, without their signs, to 0.04. Before it's relaxed, this state lies 8.9 meV per atom below the one without spin. DFT often gives a metal weak moments that the real one lacks, so this one's may not be real.", "The energy above the hull has no value, since the competing phases weren't searched for spins that no one atom holds, which could lower them too."]}, "run_times": {"this_property": ["Our DFT code, r²SCAN single point with density of states, 2 runs (4 atoms, 324 k-points, 1,792-point k-mesh for the density of states, spin-polarised): 3.4 to 3.7 min each on 4 vCPUs (Intel Xeon).", "Our DFT code, r²SCAN single point with density of states, 2 runs (4 atoms, 324 k-points, 1,792-point k-mesh for the density of states, spin-polarised): 61 to 65 s each on 16 vCPUs (Intel Xeon).", "Together these used 62 vCPU-minutes.", "Of these, the runs added for the analysis of the shells (methods run: r²SCAN) used 30 vCPU-minutes.", "Of these, the runs added for the analysis of the Fermi level (methods run: r²SCAN) used 32 vCPU-minutes.", "A calculation may also rest on runs that weren't added for it."]}}